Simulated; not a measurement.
{"formula": "HgCdTe2", "space_group": "Pnma", "property": "band gap under pressure", "method": {"name": "r²SCAN+rVV10, from cells of slightly less and more volume with the shape and atoms relaxed, at 0 K", "program": "dft", "known_error": "In our tests of r²SCAN on nine mostly stiff crystals without moments, the gap's dE/d ln V was on average 1.0 eV from the measured one and its dE/dP 7 meV per GPa, though a soft crystal's error per GPa can be many times that."}, "notes": ["The slopes leave out spin–orbit coupling, which can change them.", "The remaining notes are on the crystal's structure and ground state.", "Without spin–orbit coupling, a narrow gap in r²SCAN+rVV10 of a compound of Sb, Te, Hg or Tl can be too wide as well as too narrow.", "With spin–orbit coupling a gap in r²SCAN+rVV10 is usually too narrow, so it needn't be nearer the real one than the gap without."], "caution": "Some of these results are doubtful; see the notes after them.", "values": {"gap_slope_with_pressure_meV_per_GPa": 117, "gap_slope_with_log_volume_eV": -2.45, "least_direct_gap_slope_with_log_volume_eV": -2.45, "hydrostatic_bulk_modulus_GPa": 20.8}, "structure": {"cell": {"a": 11.419, "b": 4.554, "c": 12.322}, "sites": [["Hg", "4c", 0.1247, 0.25, 0.1047], ["Cd", "4c", 0.045, 0.25, 0.6333], ["Te", "4c", 0.3547, 0.25, 0.0361], ["Te", "4c", 0.5066, 0.25, 0.6458]], "relaxed_in": "r²SCAN+rVV10", "starting_structure": "a calculated one from the Alexandria database"}, "ground_state": {"method": "r²SCAN+rVV10", "program": "dft", "energy_above_hull_meV_per_atom": 126, "band_gap_eV": 0.8, "band_gap_with_spin_orbit_eV": 0.69, "magnetic_order": "none"}, "notes_on_the_results": {"notes": ["With 2% less and more volume (steps of 0.02 in ln V), and the shape and atoms relaxed, the pressure changes by +0.42 and −0.41 GPa, which is a bulk modulus of 20.8 GPa. Each 1% of volume changes a by 0.52%, b by 0.30% and c by 0.18%.", "The r²SCAN+rVV10 gap changes by +51 meV when squeezed and by −47 meV when stretched, so dE/d ln V is −2.45 eV and dE/dP is 117.4 meV per GPa.", "The gap stays direct, so the least direct gap has nearly the same slope.", "Its elastic constants didn't settle whether the structure is mechanically stable, and these results are for it with its symmetry kept.", "The remaining notes are on the crystal's structure and ground state.", "Another structure of this formula, one from the Materials Project in space group R3m, lies 122 meV per atom below the crystal.", "The ground state's band edges weren't searched for again with spin–orbit coupling, so its gap with that may be too wide."]}, "run_times": {"this_property": ["r²SCAN+rVV10 relaxation in a fixed cell, 8 runs (16 atoms, 72 k-points): from 11 s (1 step) to 56 s (4 steps) on 16 vCPUs, summing to 4.4 min.", "r²SCAN+rVV10 single point with band energies, 3 runs (16 atoms, 40 k-points, bands at 14 k-points): 7 to 12 s each on 16 vCPUs, summing to 28 s.", "Together these used 77 vCPU-minutes."]}}